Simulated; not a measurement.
{"formula": "C12H18BaN8O10", "space_group": "C2", "property": "electronic permittivity and Born charges", "method": {"name": "HSE06 perturbation theory, with the ions held, on the structure from r²SCAN+rVV10", "program": "dft", "known_error": "In our tests of HSE06 on 19 crystals without moments, the electronic permittivity was typically 2% from the measured one, and at worst 35% too low, but no tested crystal was molecular or hydrogen-bonded."}, "notes": ["The indices and the reflectance, at normal incidence, hold well below the gap and above the vibrations, and the polarisability is by Clausius and Mossotti's relation. A single permittivity is a mean over directions, and the single index and the reflectance follow from the mean electronic permittivity. The principal indices are listed lowest first, and the birefringence is their spread.", "Tensors have x along a and y in the plane of a and b, and a Born tensor is that of the atom at its site's listed position, with a row for each direction of the field. An element's sites are numbered in the structure's order.", "The structure's stability wasn't tested in HSE06.", "The remaining notes are on the crystal's structure and ground state.", "The gap in r²SCAN+rVV10 is typically 20 to 30% too narrow, by our tests."], "structure": {"cell": {"a": 24.65, "b": 4.641, "c": 8.18, "beta": 103.92}, "sites": [["Ba", "2a", 0, 0.0157, 0], ["C", "4c", 0.0459, 0.4013, 0.3202], ["C", "4c", 0.0859, 0.5329, 0.4742], ["C", "4c", 0.1433, 0.579, 0.4379], ["C", "4c", 0.1857, 0.6966, 0.5834], ["C", "4c", 0.2228, 0.9868, 0.7855], ["C", "4c", 0.2387, 0.5977, 0.6521], ["O", "4c", 0.0213, 0.1706, 0.3399], ["O", "4c", 0.0408, 0.5307, 0.1826], ["O", "4c", 0.0831, 0.7609, 0.8668], ["O", "4c", 0.1218, 0.0471, 0.0711], ["O", "4c", 0.1677, 0.6765, 1.0123], ["N", "4c", 0.0897, 0.346, 0.6246], ["N", "4c", 0.1251, 0.8257, 0.9845], ["N", "4c", 0.1764, 0.9416, 0.668], ["N", "4c", 0.2386, 0.2845, 0.2203], ["H", "4c", 0.052, 0.243, 0.6153], ["H", "4c", 0.0683, 0.7403, 0.4991], ["H", "4c", 0.0971, 0.4721, 0.7322], ["H", "4c", 0.1215, 0.1871, 0.6368], ["H", "4c", 0.137, 0.7236, 0.3293], ["H", "4c", 0.1584, 0.3741, 0.3996], ["H", "4c", 0.199, 0.273, 0.1467], ["H", "4c", 0.2302, 0.161, 0.875], ["H", "4c", 0.2385, 0.9171, 0.3795]], "relaxed_in": "r²SCAN+rVV10", "starting_structure": "a measured one from the Crystallography Open Database"}, "values": {"electronic_permittivity": 2.57, "refractive_index": 1.6, "principal_refractive_indices": [1.544, 1.602, 1.664], "birefringence": 0.12, "reflectance_below_the_gap": 0.054, "electronic_polarisability_Å3_per_formula_unit": 37.3, "electronic_permittivity_tensor": [[2.59, 0, 0.19], [0, 2.57, 0], [0.19, 0, 2.56]], "born_charges_e": [{"site": "Ba", "mean": 2.72, "tensor": [[2.8, 0, 0.08], [0, 2.65, 0], [0.22, 0, 2.72]]}, {"site": "C1", "mean": 1.68, "tensor": [[0.98, 1.14, 0.36], [0.93, 1.8, -0.38], [0.12, -0.47, 2.25]]}, {"site": "C2", "mean": 0.2, "tensor": [[0.08, -0.1, -0.25], [-0.08, 0.23, -0.39], [-0.31, -0.48, 0.28]]}, {"site": "C3", "mean": 0.11, "tensor": [[0.23, 0.08, -0.06], [0.01, 0.15, 0], [0.12, 0.12, -0.06]]}, {"site": "C4", "mean": 0.13, "tensor": [[0.04, -0.17, 0.18], [-0.01, 0.18, 0.37], [0.13, 0.11, 0.16]]}, {"site": "C5", "mean": 0.29, "tensor": [[0.58, -0.15, 0.21], [-0.25, 0.14, -0.15], [0.23, -0.14, 0.17]]}, {"site": "C6", "mean": -0.06, "tensor": [[-0.03, 0.17, 0.36], [-0.07, -0.2, -0.03], [0.13, 0.14, 0.06]]}, {"site": "O1", "mean": -1.48, "tensor": [[-1.42, -0.72, -0.15], [-0.57, -1.7, -0.16], [0.15, 0.14, -1.34]]}, {"site": "O2", "mean": -1.46, "tensor": [[-0.8, -0.27, -0.05], [-0.13, -1.45, 0.6], [-0.21, 0.47, -2.13]]}, {"site": "O3", "mean": -1.21, "tensor": [[-1.35, 0.01, -0.51], [0.04, -0.8, -0.41], [-0.55, -0.58, -1.47]]}, {"site": "O4", "mean": -1.15, "tensor": [[-0.98, 0.27, 0.03], [0.18, -1.4, -0.62], [-0.04, -0.73, -1.06]]}, {"site": "O5", "mean": -1.05, "tensor": [[-1.47, 0.76, -0.36], [0.7, -1.0, 0.07], [-0.23, 0.03, -0.67]]}, {"site": "N1", "mean": -0.84, "tensor": [[-0.93, 0.2, 0.02], [0.33, -0.82, 0], [-0.03, 0, -0.78]]}, {"site": "N2", "mean": 2.0, "tensor": [[2.18, -0.89, 0.85], [-0.8, 1.95, 0.82], [0.86, 1.03, 1.86]]}, {"site": "N3", "mean": -0.77, "tensor": [[-0.91, 0.31, -0.22], [0.36, -0.83, 0.06], [-0.19, 0.04, -0.57]]}, {"site": "N4", "mean": -0.54, "tensor": [[-0.82, 0.05, -0.49], [-0.14, -0.27, -0.19], [-0.31, -0.09, -0.54]]}, {"site": "H1", "mean": 0.52, "tensor": [[0.91, 0.15, -0.03], [0.03, 0.26, 0.02], [-0.07, 0.03, 0.4]]}, {"site": "H2", "mean": 0.07, "tensor": [[0.06, 0.03, 0.03], [0.01, 0.11, -0.04], [0.05, 0.01, 0.04]]}, {"site": "H3", "mean": 0.53, "tensor": [[0.29, -0.02, -0.12], [-0.06, 0.56, 0.35], [-0.17, 0.53, 0.73]]}, {"site": "H4", "mean": 0.69, "tensor": [[0.91, -0.65, 0.12], [-0.72, 0.97, -0.15], [0.18, -0.16, 0.19]]}, {"site": "H5", "mean": 0.05, "tensor": [[0.05, -0.03, -0.03], [-0.02, 0.04, 0.02], [-0.03, 0.02, 0.06]]}, {"site": "H6", "mean": 0.03, "tensor": [[0.04, 0.04, -0.01], [0.04, -0.05, -0.04], [-0.01, -0.07, 0.1]]}, {"site": "H7", "mean": 0.55, "tensor": [[0.64, 0, 0.2], [0.11, 0.5, 0.12], [0.22, 0.1, 0.52]]}, {"site": "H8", "mean": 0.17, "tensor": [[0.16, 0.02, 0], [0.05, 0.14, -0.05], [-0.01, -0.04, 0.21]]}, {"site": "H9", "mean": 0.19, "tensor": [[0.16, 0.01, -0.12], [-0.04, 0.17, 0.03], [-0.1, 0, 0.23]]}]}, "ground_state": {"method": "r²SCAN+rVV10", "program": "dft", "energy_above_hull_meV_per_atom": 292, "magnetic_order": "none"}, "run_times": {"this_property": ["HSE06 single point (49 atoms, 10 k-points): 21 s on 16 vCPUs (Intel Xeon).", "HSE06 DFPT permittivity and Born charges with their ground state (49 atoms, 10 k-points, further k-points of its own for the field's response): 1.8 min on 32 vCPUs (Intel Xeon).", "Together these used 64 vCPU-minutes."]}}